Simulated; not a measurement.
{"formula": "K4U5O15(TeO3)2", "space_group": "P-1", "property": "elastic stiffness", "method": {"name": "r²SCAN, from the stresses under strains of about 1% with the atoms relaxed, at 0 K", "program": "dft", "known_error": "In our tests of r²SCAN on semiconductors and insulators without moments, the bulk modulus was typically 6% from the measured one (167 crystals), and the shear modulus 4%, mostly too high (57)."}, "notes": ["The constants are the independent ones, in Voigt's notation, with x along a and y in the plane of a and b.", "The first three moduli are a polycrystal's, as Hill's means of Reuss's and Voigt's bounds, and they give the sound speeds and the Debye temperature. The hydrostatic bulk modulus is a single crystal's, in the limit of zero pressure. The minimum conductivity is Cahill's estimate of what vibrations alone would carry in the same solid fully disordered, at high temperature, and isn't the crystal's.", "An elastically stable crystal can still have unstable vibrations.", "The values leave out spin–orbit coupling.", "The remaining notes are on the crystal's structure and ground state.", "Where empty 5f levels set the gap, that in r²SCAN can be far narrower than a hybrid functional's, and we haven't tested it against measurement.", "With spin–orbit coupling a gap in r²SCAN is usually too narrow, so it needn't be nearer the real one than the gap without."], "caution": "Some of these results are doubtful; see the notes after them.", "values": {"bulk_modulus_GPa": 35.7, "shear_modulus_GPa": 26.0, "young_modulus_GPa": 62.8, "poisson_ratio": 0.21, "elastically_stable": true, "elastic_constants_GPa": {"C11": 54.7, "C12": 22.5, "C13": 24.1, "C22": 119, "C23": 27.4, "C33": 69.8, "C44": 32.6, "C55": 29.3, "C66": 29.0, "C14": 8.4, "C15": 10.3, "C16": -1.9, "C24": 14.9, "C25": 9.8, "C26": -13.7, "C34": 12.1, "C35": 25.2, "C36": 4.6, "C45": 5.5, "C46": 6.8, "C56": 5.3}, "density_g_per_cm3": 5.87, "hydrostatic_bulk_modulus_GPa": 27.9, "bulk_modulus_bounds_GPa": [27.9, 43.5], "shear_modulus_bounds_GPa": [22.6, 29.5], "universal_anisotropy_index": 2.1, "bulk_over_shear_modulus": 1.37, "young_moduli_along_x_y_z_GPa": [44.1, 92.2, 41.2], "linear_compressibilities_along_x_y_z_per_TPa": [14.7, 5.83, 15.4], "longitudinal_sound_speed_km_per_s": 3.46, "transverse_sound_speed_km_per_s": 2.11, "mean_sound_speed_km_per_s": 2.33, "debye_temperature_K": 269, "minimum_lattice_thermal_conductivity_W_per_m_K": 0.64}, "structure": {"cell": {"a": 6.952, "b": 7.137, "c": 11.455, "alpha": 99.78, "beta": 94.39, "gamma": 100.15}, "sites": [["K", "2i", 0.3017, 0.1604, 0.7332], ["K", "2i", 0.4379, 0.7059, 0.9157], ["U", "1a", 0, 0, 0], ["U", "2i", 0.126, 0.5696, 0.1803], ["U", "2i", 0.2241, 0.1242, 0.3153], ["Te", "2i", 0.3189, 0.6821, 0.4846], ["O", "1c", 0, 0.5, 0], ["O", "2i", 0.0089, 0.8707, 0.6235], ["O", "2i", 0.0832, 0.8755, 0.1625], ["O", "2i", 0.1164, 0.4738, 0.7649], ["O", "2i", 0.1319, 0.2468, 0.1514], ["O", "2i", 0.2367, 0.8249, 0.3738], ["O", "2i", 0.2477, 0.0089, 0.9513], ["O", "2i", 0.2926, 0.4715, 0.3571], ["O", "2i", 0.3765, 0.6163, 0.1331], ["O", "2i", 0.4115, 0.2292, 0.5094], ["O", "2i", 0.468, 0.1231, 0.266]], "relaxed_in": "r²SCAN", "starting_structure": "a calculated one from the Materials Project"}, "ground_state": {"method": "r²SCAN", "program": "dft", "energy_above_hull_meV_per_atom": 0, "magnetic_order": "none"}, "notes_on_the_results": {"notes": ["The crystal is so anisotropic that its polycrystal's bulk modulus, and what follows from that, is only a rough guide.", "The remaining notes are on the crystal's structure and ground state.", "The ground state's band edges weren't searched for again with spin–orbit coupling, so its gap with that may be too wide."]}, "run_times": {"this_property": ["r²SCAN relaxation in a fixed cell for the elastic constants, 13 runs (32 atoms, 40 k-points): from 32 s (3 steps) to 64 s (7 steps) on 16 vCPUs (AMD EPYC), summing to 12 min."]}}